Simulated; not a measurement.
{"material": "AlN with Zn on 16.7% of the cation sites and Si on 16.7% of the cation sites, stress-free", "series": ["AlN with 8 X on cation sites and 8 Si on cation sites, in a cell of 48 formula units, stress-free: the element X changes", "AlN with 8 Zn on cation sites and 8 X on cation sites, in a cell of 48 formula units, stress-free: the element X changes", "AlN with n Zn on cation sites and n Si on cation sites, in a cell of 48 formula units, stress-free: the number n changes"], "method": "Plane-wave PAW DFT in our DFT code, with static nuclei, in a neutral periodic cell of 48 formula units, Al32Zn8Si8N48. Structures were searched with the learned potential PET-MAD, which also proposed the steps, and relaxed on r²SCAN+rVV10's forces at the k-point (¼, ¼, ¼). Values in r²SCAN, PBEsol and LDA are each relaxed again in that functional, on its own lattice, and HSE06's are single points on the r²SCAN+rVV10 structures. Energies, gaps and charges are taken on four k-points that include Γ, after a search for lower electronic states, which also tries spin in the main method, and in the others if the gap is narrow. A gap is between the last filled and the first empty level there, a defect's included. The smooth cutoff is centred at 570 eV, or 510 eV in HSE06. The cell's size and c/a are free, and it keeps its hexagonal or cubic shape. The cations are in one fixed quasi-random arrangement. Coordinations are Hoppe's effective ones, with their weighted bond lengths. The layered structure is the wurtzite's own cell, relaxed with each column's mean buckling held at zero, so it needn't be a minimum. Rock salt and zinc blende have a quasi-random arrangement of their own. Two cells' levels are lined up by the mean electrostatic potential at their N atoms. There is no vibrational, surface or interface energy.", "known_errors": ["The checks against measurements give mean differences, for r²SCAN+rVV10 unless another method is named. Our marks were set beforehand. A value's is in brackets, and changes between compositions or stresses have to be within 50% of their size, with 80% going the right way.", "The lattice constant a, against AlScN and GaScN films: 0.8% off on 13 values (mark 1%); the changes are 31% off; 9 of 9 go the right way. This met our marks.", "The ratio c/a, against AlScN, AlBN, GaScN and ZnMgO films: 0.9% off on 20 values (mark 1.5%); the changes are 33% off; 12 of 12 go the right way. This met our marks.", "The HSE06 gap, against AlScN, AlBN, AlYN and ZnMgO films: 12% off on 13 values (mark 10%); the changes are 39% off; 7 of 8 go the right way. This missed our marks.", "The dopant's share past which rock salt is lower than wurtzite, against where it first appears in films: 33% off on 4 values (mark 25%). This missed our marks. It's 49% against 35 to 40% in AlScN, 37% against 58% in ZnMgO, and 19% against 30% in AlCrN.", "Other dopants weren't checked, nor the effects of vacancies or strain.", "VASP's r²SCAN+rVV10 differs by 1% on 7 energies (of 339 meV per formula unit on average).", "In undoped crystals, on 33 energies (of 350 meV per formula unit on average), the differences from the RPA are 3% for r²SCAN+rVV10, 5% for r²SCAN, 9% for PBEsol, 6% for LDA and 4% for HSE06.", "A doped cell's stress-free phases are searched twice, the second time harder. So a lower form may remain.", "Another quasi-random arrangement of the dopants changed 36 energies between phases by 5% on average, and 27 meV per formula unit at most."], "energy_over_the_wurtzite_phase_meV_per_formula_unit": {"layered hexagonal (held flat)": {"r²SCAN+rVV10": 332.3, "r²SCAN": 342.3, "PBEsol": 291.3, "LDA": 293.4, "HSE06": 328.2, "methods_agree_on_the_sign": "yes"}, "rock salt": {"r²SCAN+rVV10": 485.5, "r²SCAN": 529.2, "PBEsol": 386.7, "LDA": 379.6, "HSE06": 479.5, "methods_agree_on_the_sign": "yes"}, "zinc blende": {"r²SCAN+rVV10": -0.7, "r²SCAN": 0.1, "PBEsol": -3.0, "LDA": -4.4, "HSE06": 5.1, "methods_agree_on_the_sign": "no"}}, "lowest_of_these": {"r²SCAN+rVV10": "zinc blende or wurtzite (within 2 meV)", "r²SCAN": "wurtzite or zinc blende (within 2 meV)", "PBEsol": "zinc blende", "LDA": "zinc blende", "HSE06": "wurtzite"}, "changes": {"from": "AlN, stress-free", "the layered hexagonal (held flat) phase's energy over the wurtzite phase's, in meV per formula unit": {"r²SCAN+rVV10": 114.9, "r²SCAN": 114.9, "PBEsol": 106.6, "LDA": 112.2, "HSE06": 112.3, "methods_agree_on_the_sign": "yes"}, "the rock salt phase's energy over the wurtzite phase's, in meV per formula unit": {"r²SCAN+rVV10": 184.6, "r²SCAN": 187.0, "PBEsol": 178.0, "LDA": 185.6, "HSE06": 189.1, "methods_agree_on_the_sign": "yes"}, "the zinc blende phase's energy over the wurtzite phase's, in meV per formula unit": {"r²SCAN+rVV10": -48.6, "r²SCAN": -48.2, "PBEsol": -47.5, "LDA": -49.5, "HSE06": -47.2, "methods_agree_on_the_sign": "yes"}, "the wurtzite phase's gap, in eV": {"r²SCAN+rVV10": -1.8, "r²SCAN": -1.8, "PBEsol": -1.6, "LDA": -1.67, "HSE06": -1.66, "methods_agree_on_the_sign": "yes"}, "the wurtzite phase's last filled and first empty levels, in eV": {"HSE06": [1.48, -0.18]}}, "phases": {"wurtzite": {"search": "PET-MAD relaxed 51 starts, of which 50 kept this phase, and r²SCAN+rVV10 refined 2.", "r²SCAN+rVV10": {"a_A": 3.098, "c_A": 4.998, "c_over_a": 1.613, "mean_u": 0.3792, "least_and_most_buckling_of_a_column_A": [0.5, 0.71], "volume_per_cation_site_A3": 20.77, "by_element": {"Al": {"coordination": 3.9, "bond_A": 1.881, "bader_charge_e": 2.5}, "Zn": {"coordination": 3.9, "bond_A": 2.007, "bader_charge_e": 1.11}, "Si": {"coordination": 3.9, "bond_A": 1.767, "bader_charge_e": 3.15}, "N": {"coordination": 3.7, "bond_A": 1.867, "bader_charge_e": -2.38}}}, "r²SCAN": {"a_A": 3.103, "c_A": 5.005}, "PBEsol": {"a_A": 3.105, "c_A": 5.008}, "LDA": {"a_A": 3.079, "c_A": 4.968}, "gap_eV": {"r²SCAN+rVV10": 3.09, "r²SCAN": 3.1, "PBEsol": 2.51, "LDA": 2.75, "HSE06": 3.97}}, "layered hexagonal (held flat)": {"r²SCAN+rVV10": {"a_A": 3.28, "c_A": 4.209, "c_over_a": 1.283, "mean_u": 0.5, "least_and_most_buckling_of_a_column_A": [0.0, 0.0], "volume_per_cation_site_A3": 19.6, "by_element": {"Al": {"coordination": 4.4, "bond_A": 1.937, "bader_charge_e": 2.52}, "Zn": {"coordination": 4.5, "bond_A": 2.049, "bader_charge_e": 1.16}, "Si": {"coordination": 4.2, "bond_A": 1.817, "bader_charge_e": 3.15}, "N": {"coordination": 4.2, "bond_A": 1.921, "bader_charge_e": -2.4}}}, "r²SCAN": {"a_A": 3.283, "c_A": 4.217}, "PBEsol": {"a_A": 3.29, "c_A": 4.214}, "LDA": {"a_A": 3.264, "c_A": 4.174}, "gap_eV": {"r²SCAN+rVV10": 2.65, "r²SCAN": 2.68, "PBEsol": 2.07, "LDA": 2.12, "HSE06": 3.52}, "last_filled_and_first_empty_levels'_shifts_from_the_wurtzite_phase_eV": {"HSE06": [0.67, 0.22]}}, "rock salt": {"search": "PET-MAD relaxed 51 starts, of which 51 kept this phase, and r²SCAN+rVV10 refined 2.", "r²SCAN+rVV10": {"a_A": 4.056, "volume_per_cation_site_A3": 16.68, "by_element": {"Al": {"coordination": 5.9, "bond_A": 2.024, "bader_charge_e": 2.54}, "Si": {"coordination": 5.8, "bond_A": 1.928, "bader_charge_e": 3.14}, "Zn": {"coordination": 5.9, "bond_A": 2.114, "bader_charge_e": 1.22}, "N": {"coordination": 5.7, "bond_A": 2.014, "bader_charge_e": -2.42}}}, "r²SCAN": {"a_A": 4.062}, "PBEsol": {"a_A": 4.065}, "LDA": {"a_A": 4.03}, "gap_eV": {"r²SCAN+rVV10": 3.4, "r²SCAN": 3.4, "PBEsol": 2.68, "LDA": 2.76, "HSE06": 4.25}, "last_filled_and_first_empty_levels'_shifts_from_the_wurtzite_phase_eV": {"HSE06": [0.15, 0.44]}}, "zinc blende": {"search": "PET-MAD relaxed 51 starts, of which 51 kept this phase, and r²SCAN+rVV10 refined 2.", "r²SCAN+rVV10": {"a_A": 4.361, "volume_per_cation_site_A3": 20.74, "by_element": {"Al": {"coordination": 3.9, "bond_A": 1.882, "bader_charge_e": 2.5}, "Si": {"coordination": 3.9, "bond_A": 1.769, "bader_charge_e": 3.14}, "Zn": {"coordination": 3.9, "bond_A": 2.006, "bader_charge_e": 1.09}, "N": {"coordination": 3.7, "bond_A": 1.868, "bader_charge_e": -2.37}}}, "r²SCAN": {"a_A": 4.367}, "PBEsol": {"a_A": 4.37}, "LDA": {"a_A": 4.334}, "gap_eV": {"r²SCAN+rVV10": 2.98, "r²SCAN": 3.03, "PBEsol": 2.41, "LDA": 2.44, "HSE06": 3.72}, "last_filled_and_first_empty_levels'_shifts_from_the_wurtzite_phase_eV": {"HSE06": [-0.38, -0.63]}}}, "r²SCAN+rVV10_structure_of_the_wurtzite_phase": {"cell_A": [[9.294, 0.0, 0.0], [0.0, 10.732, 0.0], [0.0, 0.0, 9.996]], "fractional_positions": {"Al": "0.9987 0.9952 0.9989; 0.1685 0.2479 0.0006; 0.0023 0.1651 0.2498; 0.0017 0.9982 0.5014; 0.1699 0.2487 0.5035; 0.0016 0.1655 0.7491; 0.1660 0.4162 0.7449; 0.9957 0.6662 0.2481; 0.1680 0.9177 0.2491; 0.0034 0.5004 0.5032; 0.9992 0.6668 0.7477; 0.1664 0.9139 0.7486; 0.3311 0.1639 0.2471; 0.4966 0.4184 0.2490; 0.4964 0.2492 0.5020; 0.3311 0.5012 0.0022; 0.5003 0.7485 0.9950; 0.5023 0.9213 0.2529; 0.5020 0.7543 0.5012; 0.5013 0.9158 0.7513; 0.8359 0.2509 0.9971; 0.6655 0.1683 0.2501; 0.6650 0.0026 0.5005; 0.8347 0.2471 0.5011; 0.6628 0.1691 0.7493; 0.8348 0.4167 0.7468; 0.6680 0.4994 0.9983; 0.8295 0.9192 0.2542; 0.6649 0.4998 0.5015; 0.8330 0.7537 0.5015; 0.6676 0.6663 0.7496; 0.8329 0.9194 0.7496", "Zn": "0.1671 0.4120 0.2521; 0.3377 0.9989 0.9971; 0.3355 0.0015 0.5050; 0.3362 0.1647 0.7513; 0.5016 0.4160 0.7501; 0.3365 0.6706 0.7473; 0.6660 0.0020 0.9992; 0.8259 0.7542 0.9977", "Si": "0.0017 0.4994 0.9987; 0.1699 0.7450 0.9979; 0.1593 0.7503 0.4993; 0.4994 0.2543 0.0025; 0.3342 0.6638 0.2486; 0.3288 0.4969 0.5035; 0.8349 0.4177 0.2491; 0.6682 0.6658 0.2555", "N": "0.9984 0.9964 0.1904; 0.1642 0.2419 0.1858; 0.0013 0.1661 0.4383; 0.1728 0.4229 0.4498; 0.0021 0.0005 0.6884; 0.1563 0.2549 0.6888; 0.0014 0.1652 0.9410; 0.1579 0.4215 0.9445; 0.9817 0.5015 0.1786; 0.1749 0.7412 0.1836; 0.0066 0.6668 0.4378; 0.1551 0.8976 0.4344; 0.9988 0.5017 0.6897; 0.1550 0.7508 0.6713; 0.0188 0.6549 0.9449; 0.1544 0.8943 0.9407; 0.3337 0.9956 0.2009; 0.5018 0.2545 0.1840; 0.3329 0.1777 0.4322; 0.4890 0.4274 0.4387; 0.3316 0.9875 0.7002; 0.5087 0.2484 0.6811; 0.3440 0.1835 0.9545; 0.4984 0.4137 0.9600; 0.3401 0.5137 0.1915; 0.5014 0.7368 0.1993; 0.3214 0.6632 0.4325; 0.5106 0.9109 0.4359; 0.3249 0.4989 0.6738; 0.5122 0.7514 0.6822; 0.3248 0.6679 0.9519; 0.5029 0.9049 0.9359; 0.6679 0.0039 0.2012; 0.8331 0.2635 0.1911; 0.6671 0.1729 0.4368; 0.8371 0.4191 0.4262; 0.6682 0.0031 0.6890; 0.8346 0.2512 0.6903; 0.6588 0.1898 0.9416; 0.8454 0.4238 0.9419; 0.6760 0.5040 0.1985; 0.8212 0.7456 0.2063; 0.6666 0.6638 0.4306; 0.8341 0.9179 0.4430; 0.6801 0.5048 0.6835; 0.8350 0.7499 0.6894; 0.6561 0.6569 0.9373; 0.8410 0.9214 0.9323"}}, "run_times": ["one phase's search with PET-MAD, and its r²SCAN+rVV10 relaxations in our DFT code (96 atoms): 139 s on 4 vCPUs (AMD EPYC).", "one phase's search with PET-MAD, and its r²SCAN+rVV10 relaxations in our DFT code, 5 runs (96 atoms): 129 to 240 s each on 8 vCPUs (AMD EPYC).", "one route's r²SCAN+rVV10 relaxations and elastic bands in our DFT code, with starts and steps from PET-MAD (96 atoms): 634 s on 8 vCPUs (AMD EPYC).", "r²SCAN+rVV10 single points in our DFT code, with a search for lower electronic states and Bader charges (96 atoms): 245 s on 16 vCPUs (AMD EPYC).", "the phases, bands and saddle relaxed again in r²SCAN, in our DFT code, with steps from PET-MAD (96 atoms): 455 s on 8 vCPUs (AMD EPYC).", "r²SCAN single points in our DFT code, with a search for lower electronic states (96 atoms): 57 s on 16 vCPUs (AMD EPYC).", "the phases, bands and saddle relaxed again in PBEsol, in our DFT code, with steps from PET-MAD (96 atoms): 555 s on 8 vCPUs (AMD EPYC).", "PBEsol single points in our DFT code, with a search for lower electronic states (96 atoms): 38 s on 16 vCPUs (AMD EPYC).", "the phases, bands and saddle relaxed again in LDA, in our DFT code, with steps from PET-MAD (96 atoms): 504 s on 8 vCPUs (AMD EPYC).", "LDA single points in our DFT code, with a search for lower electronic states (96 atoms): 35 s on 16 vCPUs (AMD EPYC).", "HSE06 single points in our DFT code, with a search for lower electronic states (96 atoms): 42 s on one H200."]}